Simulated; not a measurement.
{"formula": "Sr2Au3ZnGe4", "space_group": "P-4m2", "property": "electron–phonon coupling and superconductivity", "method": {"name": "Harmonic phonons and their coupling to the electrons by linear response in r²SCAN, without spin–orbit coupling, and then the isotropic Eliashberg equations, with an assumed μ* of 0.13, the conventional value (arXiv:cond-mat/9604124), which we take at the phonons' root mean square energy", "program": "dft", "known_error": "In our tests on 39 superconductors it gave 0.3 to 5.5 times the measured transition temperature, and typically 1.3 times, on 20 its λ was typically 1.5 times the value inferred from experiment, and a few metals that hardly superconduct, or don't, got transitions of up to 12 K."}, "notes": ["The mesh of phonons stands for a supercell 12 Å wide. The electrons' smearing of 0.4 eV, with which the phonons were calculated, can hide a weak charge-density wave. For the sums over the Fermi surface, the phonons and their coupling were interpolated onto a much denser mesh.", "Spin–orbit coupling is left out, which may matter with Au.", "Our own script gets the gap at 0 K, which is Δ and not 2Δ, from the isotropic transition by Mitrović's fit, the coherence length from that gap, and the penetration depth from λ and the plasma energy, as means over directions for a crystal without defects."], "values": {"electron_phonon_coupling_lambda": 0.61, "lambda_by_the_element_that_moves": {"Sr": 0.08, "Au": 0.28, "Zn": 0.05, "Ge": 0.21}, "three_lowest_branches_share_of_lambda_percent": 26, "most_strongly_coupled_share_of_the_zone_that_gives_half_of_lambda_percent": 38, "superconducting_temperature_K": 1.4, "superconducting_temperature_at_other_mu_star_K": {"0.10": 2.1, "0.16": 0.91}, "superconducting_temperature_anisotropic_K": 1.5, "superconducting_temperature_by_mcmillans_formula_K": 1.7, "superconducting_temperature_by_allen_and_dynes_formula_K": 1.8, "superconducting_gap_meV": 0.22, "gap_spread_percent": 31, "london_penetration_depth_nm": 53, "coherence_length_nm": 430, "sommerfeld_coefficient_with_phonon_enhancement_mJ_per_K2_per_mol_of_formula_units": 13, "states_of_both_spins_at_fermi_level_per_eV_per_atom": 0.33, "plasma_energy_eV": 4.7, "root_mean_square_fermi_speed_1e6_m_per_s": 0.74, "coupling_weighted_logarithmic_mean_phonon_energy_meV": 8.6, "coupling_weighted_root_mean_square_phonon_energy_meV": 12, "lambda_times_mean_square_phonon_energy_meV2": 91, "phonon_energy_below_which_half_of_lambda_lies_meV": 8.1, "highest_phonon_energy_meV": 26}, "structure": {"cell": {"a": 4.411, "c": 10.875}, "sites": [["Sr", "2g", 0, 0.5, 0.2473], ["Au", "1a", 0, 0, 0], ["Au", "2g", 0, 0.5, 0.6335], ["Zn", "1b", 0.5, 0.5, 0], ["Ge", "1c", 0.5, 0.5, 0.5], ["Ge", "1d", 0, 0, 0.5], ["Ge", "2g", 0, 0.5, 0.8677]], "relaxed_in": "r²SCAN", "starting_structure": "a calculated one from the Alexandria database"}, "ground_state": {"method": "r²SCAN", "program": "dft", "energy_above_hull_meV_per_atom": 13, "magnetic_order": "none"}, "notes_on_the_results": {"notes": ["The anisotropic transition temperature is from equations that let the gap vary over the Fermi surface, and follow the density of states away from the Fermi level. At a quarter of that temperature, the middle 90% of the states at the Fermi level have gaps of 0.19 to 0.26 meV, a spread of 31% of their mean.", "With an eighth of the points on the mesh for the Fermi surface, λ comes out within 1%, and the transition within 0.1 K. The full mesh's density of states is within 3% of the converged one. The phonons' own mesh wasn't refined. At q = (0, 0, 0.5), q = (0.5, 0, 0.5) and q = (0.5, 0.5, 0.5) in the reciprocal axes of the cell that is given, where a distortion would double the primitive cell, the phonons are merely interpolated, so an instability there could be missed."]}, "run_times": {"this_property": ["r²SCAN single point, 2 runs (10 atoms): 10 s (75 k-points) and 35 s (384 k-points) on 4 vCPUs (Intel Xeon).", "r²SCAN relaxation (10 atoms, 196 k-points, 5 steps): 16 s on 16 vCPUs (Intel Xeon).", "r²SCAN DFPT electron–phonon coupling with its ground state, Boltzmann resistivity and Eliashberg equations (10 atoms, 216 k-points, 8-point q-mesh, 4,096-point fine k- and q-mesh): 39 min on 60 vCPUs (Intel Xeon).", "Together these used 40 vCPU-hours."]}}